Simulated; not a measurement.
{"formula": "MnH2Br6", "space_group": "C2/c", "property": "magnetic ordering temperature, exchange couplings and magnons", "method": {"name": "r²SCAN+U+rVV10 (U = 1.7 eV on Mn) fit to collinear orders' energies, with a classical Monte Carlo", "program": "The DFT code and UppASD 6.0.2", "known_error": "On oxides and fluorides with a U it was mostly too low, and came within a quarter of the measured ordering temperature for 7 of 9 in our first test but only 1 of 11 in a second, where it gave 0.1 to 2 times the measured one, and it was far too high for a ferromagnetic iodide."}, "notes": ["These values belong to the calculated collinear order, which may well not be the real one, and another order would have others.", "The couplings are from the energies of collinear orders, with the relaxed crystal held. 10 runs were made, in cells of up to 36 atoms. The k-meshes have 48 to 90 points.", "The Curie–Weiss temperature is much rougher than an ordering temperature, and can have the wrong sign where couplings compete.", "A coupling's neighbours are the number of such pairs that an atom of its first site has, on average.", "With the same couplings, quantum spins S would have mean-field and Curie–Weiss temperatures (S + 1)/S times as large as these classical ones.", "With a U the couplings and magnons may still be too strong. Classical spins order too low, which can hide that in the temperature.", "The remaining notes are on the crystal's structure and ground state.", "In our tests on five chlorides and bromides, the gap in r²SCAN with a U was up to 1.5 eV too narrow.", "r²SCAN+U+rVV10 can choose the wrong magnetic order, or give one to a crystal that really has none."], "caution": "Some of these results are doubtful; see the notes after them.", "values": {"curie_temperature_K": null, "mean_field_temperature_K": 36, "curie_weiss_temperature_K": 36, "model_keeps_the_order": true, "magnon_bandwidth_meV": 9.7, "mean_spins_with_what_they_induce_μB": {"Mn": 3.0}, "chief_couplings": [{"pair": "Mn–Mn", "distance_Å": 3.73, "neighbours": 2, "J_meV": 2.33}, {"pair": "Mn–Mn", "distance_Å": 6.23, "neighbours": 2, "J_meV": 2.34}]}, "structure": {"cell": {"a": 12.989, "b": 11.445, "c": 6.234, "beta": 96.03}, "sites": [["Mn", "4e", 0, 0.0895, 0.25], ["H", "8f", 0.1264, 0.4784, 0.8098], ["Br", "8f", 0.1084, 0.0729, 0.5997], ["Br", "8f", 0.1135, 0.2345, 0.1322], ["Br", "8f", 0.1287, 0.4051, 0.6208]], "relaxed_in": "r²SCAN+U+rVV10 (U = 1.7 eV on Mn)", "starting_structure": "a guess, made by putting other elements into another crystal's structure, and relaxing or resizing it with learned potentials"}, "ground_state": {"method": "r²SCAN+U+rVV10", "program": "dft", "energy_above_hull_meV_per_atom": 114, "magnetic_order": "ferromagnetic", "kind_of_order_is_decided_in_this_method": false}, "notes_on_the_results": {"notes": ["They are fitted to E = −Σ J e·e over pairs of unit vectors, so a positive J favours parallel spins. There are 3 couplings, out to 7.8 Å, which take in those of longer bonds. Of the couplings, 1 is too small to tell from none, and taken as none. The fit misses the energies by 0.46 meV per spin, where those energies span 7.8 meV per spin. So large a misfit could hide weak couplings that matter, so the results are rough. In this method it is a metal, whose couplings can reach much further than these cells show, so the fit is rougher than an insulator's.", "All of one atom's couplings add up to: Mn +9.35 meV.", "In the model this order is stable against every small turn, so no spiral, canting or other order lies lower.", "In a classical Monte Carlo (UppASD) it orders at 1.2 K, against 36 K in mean field. Its couplings of over a twentieth of the strongest join the spins only into chains. The Monte Carlo's figure then rests on what little holds the order together, and on the shape of the sample that was simulated, so it isn't given as a value. Whether and where the real crystal orders would also depend on quantum fluctuations and on the anisotropy, which is left out.", "The magnons are from linear spin-wave theory without anisotropy, and some spins twist almost freely, at least in one direction, so no stiffness is given for the long waves. The higher magnons would be broadened by the electrons' spin flips.", "The remaining notes are on the crystal's structure and ground state.", "The crystal's relaxation moved far from the starting structure.", "The magnetic order is undecided, since the lowest states are too close to rank with confidence."]}, "run_times": {"this_property": ["r²SCAN+U+rVV10 single point, 10 runs (spin-polarised): from 13 s (18 atoms, 90 k-points) to 69 s (36 atoms, 48 k-points) on 16 vCPUs, summing to 7.6 min.", "UppASD, classical Heisenberg Monte Carlo temperature scan with the model's ground state and spin waves (2 spins and 4 couplings per cell, supercells of some thousands of spins): 20 s on 16 vCPUs (AMD EPYC).", "Together these used 2.1 vCPU-hours."]}}